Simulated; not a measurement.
{"film": "amorphous In–Ga–Zn oxide (In:Ga:Zn = 5:1:3)", "defect": "one added Cl", "series": "Added Cl atoms in amorphous In–Ga–Zn oxide (In:Ga:Zn = 5:1:3), from site to site", "method": "Plane-wave PAW DFT in our DFT code, at the one k-point (¼, ¼, ¼) and at the film's own fixed lattice. r²SCAN found the structures, with the middle of a smooth cutoff at 330 eV in the searches and then at 540 eV. HSE06, DD-PBE0 and HISS are single points at those structures, at 510 eV. DD-PBE0 has 1/ε∞ = 0.255 of exact exchange, by the film's calculated ε∞, and HISS is a double range-separated hybrid. An even number of electrons was relaxed without spin, and then tested for a lower magnetic state in r²SCAN, but not in the hybrids. \"HSE06, relaxed\" is no single point, but has each structure converged again in HSE06. At each charge DFT relaxed starting structures about the site. Where a first round of those gave a form of the wanted sort, with an even number of electrons, a learned potential proposed more. The lowest form of that sort was taken, which needn't be the lowest in the cell. Where hops were searched, it then settled, step by step, into any lower minimum that it reaches with its charge kept, either over less than 0.2 eV or, if that minimum is no hop away, by a way no higher than its lowest hop. The film wasn't annealed about it. Only the ion Cl⁻ was searched, between the film's atoms or in the place of an O that it pushes out. The first starts lay within about 3.5 Å of the chosen O, and were followed wherever they relaxed to. A formation energy has the Fermi level at the same method's conduction edge, counts Cl from ½Cl₂ at rest, and has Kumagai and Oba's correction for a charge's images. The edges are from a 2×2×2 mesh through Γ. Electrons that spread over more than a quarter of the atoms are the band's, and give no value. Atoms' charges and spins, lengths and harmonic wavenumbers are r²SCAN's, the last with all but the defect's own atoms held. A free energy adds the ideal gases, those atoms' modes and an O₂'s spin states, less the chosen O's three modes for each O of the film that those atoms include or replace, and no other change in the film's vibrations or edges. To see whether the glass itself had relaxed, each of r²SCAN's forms was undone and relaxed, which can miss a gain. A form one hop away wasn't, and may include one. It's the end of a hop that was recorded, and others may end lower. In, Ga and Zn count as bonded to O, F or N within 2.65, 2.35 and 2.5 Å, and to Cl within 0.35 more. Two anions are bonded within 2.1 Å, or 2.3 with Cl. A metal's count of O leaves out an added O₂. Its bond to O is broken or made if it passes that length by 0.15 Å on both sides. Coordinates are in Å from the middle of the defect's anions, or from the O that has most of a lone hole, as are a form's distances to the chosen site and to other forms. The film's change leaves out any atom that is added or taken out, with its bonds.", "film's_making": "The film is modelled by 6 cubic, periodic and stoichiometric cells of 168 atoms, with no surface and no hydrogen of their own. A learned potential cooled each from a melt, at 10 K/ps from 1,900 to 700 K, at no pressure. 2 more of this film's cells were dropped for beginning to crystallise. r²SCAN relaxed the cells to zero pressure, though a cube keeps a shear stress of about 1 GPa, and aged them: it put a vacancy (neutral, and +2) or a proton at each O, or a hydride beside each metal atom, relaxed, undid that and relaxed again, and kept any form that was over 0.04 eV lower with no O–O or metal–metal bond. A wider search can still find lower ones. A sputtered or ALD film isn't made so, and its structure may differ.", "known_errors": "At 30 sites of ten such defects in three compositions, r²SCAN's search was repeated with up to twice the starts and other random shakes. Of their 55 forms, 51 kept their energy within 0.05 eV. The other four differed by 0.3 to 0.5 eV (20 to 35% of r²SCAN's mean gap), two each way, so a search can miss a lower form. In cells four times as large, relaxed again in r²SCAN at the lower cutoff and with no new search, 55 formation energies moved by 0.13 eV, and 39 levels by 0.12 (root mean squares; both about 9% of that gap). Those of charged added O, of two holes and of two trapped electrons moved by up to 0.5. At the same structures, 16 r²SCAN levels differed in VASP by 0.04 eV, and 47 formation energies by 0.08 (root mean squares; 3 and 6% of that gap).", "lab_check": "No energy or level of this defect in an amorphous film was compared with a measurement, so those and their trends with composition are unchecked. In crystals, the enthalpies of making ZnCl₂, GaCl₃ and InCl₃ from their metals' oxides and Cl₂, with O₂ given off, were compared with measured ones, at 298 K and with r²SCAN's harmonic modes. HSE06's were 0.06 eV off for each Cl (a root mean square; 25% of these small enthalpies), within our bar of 0.2 eV, r²SCAN's 28%, DD-PBE0's 24% and HISS's 9%. HSE06's changes between metals were off by 12% of the measured changes, within our bar of 50%. None has dispersion, which would lower these open crystals, so errors may cancel there. HSE06's gap of amorphous InGaZnO₄ is 21% under measured ones, and DD-PBE0's and HISS's are 8 to 9% over.", "cell": {"atoms": "In40 Ga8 Zn24 O96", "side_Å": 12.89, "film's_density_g/cm³": 6.31}, "site": "cell 6, site 143, an O that was chosen at random, apart from its cell's others", "cell's_gap_eV": {"r²SCAN": 1.07, "HSE06": 2.14, "DD-PBE0": 2.88, "HISS": 3.07, "HSE06, relaxed": 2.16}, "calculated_static_permittivity_in_the_correction": 14.3, "charges": [{"charge": "−1", "starting_structures": "54", "it_is": "a chloride ion", "its_anions": [{"atom": "Cl", "its_metals_(and_how_many_O_each_has)": "In at 2.75 Å (5 O), In at 2.77 Å (5 O), In at 2.81 Å (5 O)", "Bader_charge_e": -0.72}], "from_the_chosen_site_Å": 6.78, "film's_change": {"furthest_move": "O by 1.89 Å", "move_over_0.5_Å": "4 O and 1 In", "bonds_broken": "3 In–O and 1 Zn–O", "bonds_made": "3 In–O, 1 Ga–O and 1 Zn–O"}, "atoms_within_3.5_Å_xyz": "Cl 0.00 0.00 0.00; In 0.11 0.86 2.61; In 1.71 0.66 -2.08; In 0.66 -2.12 1.72; O 1.32 2.42 -1.10; Zn -2.48 -0.32 1.70; O -0.05 -3.03 -0.15; Zn -1.82 -2.36 -0.71; O -0.98 -1.09 2.71; Zn 2.93 -0.28 0.95; O 1.74 -0.50 2.54; O -1.95 -1.07 -2.22; O -1.83 1.62 2.10; O 3.03 -0.61 -0.96; O -0.68 1.40 -2.83; O 1.12 -1.20 -2.83; In 1.89 -2.43 -1.14; O -3.27 0.53 0.03; In -2.63 0.87 -1.92", "its_own_atoms'_wavenumbers_cm⁻¹": [227, 175, 159], "formation_energy_eV": {"r²SCAN": -1.35, "HSE06": -1.37, "DD-PBE0": -1.72, "HISS": -2.15, "HSE06, relaxed": -1.42}, "of_which_the_images'_correction_in_r²SCAN_eV": 0.06, "to_add_for_a_free_energy_eV": {"against": "1 bar of Cl₂", "100 °C": 0.34}}], "notes": ["At charge −1, this is the form into which it settled while its hops were searched, 0.24 eV under the first search's lowest in r²SCAN.", "At charge −1, the film doesn't go back once the defect is undone, but in r²SCAN stays 0.27 eV over where it began."], "note_on_the_runs": "A run of rough relaxations has up to four, with the time of all and the steps of the longest.", "run_times": ["rough r²SCAN relaxations of a search, in our DFT code, 18 runs (168 to 169 atoms): 153 to 1,160 s each on 4 vCPUs (AMD EPYC, AMD EPYC 9755, Intel Xeon).", "relaxations with a learned potential, and not DFT (169 atoms): 7 s on one shared H100.", "r²SCAN relaxation and single point, in our DFT code, 5 runs (168 to 169 atoms): 253 to 369 s each on 8 vCPUs (AMD EPYC, AMD EPYC 9755, Intel Xeon).", "single points in HSE06, DD-PBE0, HISS, with the search for lower states, in our DFT code, 2 runs (169 atoms): 39 s each on one H100.", "HSE06 relaxation and single point, in our DFT code, 2 runs (169 atoms): 25 to 27 s each on one H100.", "r²SCAN force constants by finite differences, in our DFT code, 3 runs (168 to 169 atoms): 292 to 342 s each on 8 vCPUs (AMD EPYC, AMD EPYC 9755).", "the molecule Cl₂ in each method, with its modes, in our DFT code (2 atoms): 215 s on 8 vCPUs (AMD EPYC 9755).", "rough r²SCAN relaxations of a search, in our DFT code (168 atoms): 57 s on 8 vCPUs (AMD EPYC).", "single points in HSE06, DD-PBE0, HISS, with the search for lower states, in our DFT code (168 atoms): 61 s on one H200.", "HSE06 relaxation and single point, in our DFT code (168 atoms): 23 s on one H200.", "single points in r²SCAN, HSE06, DD-PBE0, HISS, with the search for lower states, in our DFT code (168 atoms): 125 s on one H200.", "single points in HSE06, with the search for lower states, in our DFT code (168 atoms): 42 s on one H200."]}